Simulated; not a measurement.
{"formula": "Sn3TeSe2", "space_group": "Immm", "property": "plasma frequency and Fermi velocity", "method": {"name": "r²SCAN+rVV10", "program": "The DFT code and BoltzTraP2 26.3.1", "known_error": "In our tests on 28 metals, its plasma frequencies missed the measured ones by 13% in the median and were mostly too high, most of all in the magnets Fe and FeSn, at 1.7 and 2.6 times the measured."}, "notes": ["The remaining notes are on the crystal's structure and ground state.", "The ground state's two gaps alone don't show whether spin–orbit coupling has inverted the bands."], "caution": "Some of these results are doubtful; see the notes after them.", "structure": {"cell": {"a": 4.314, "b": 6.13, "c": 12.916}, "sites": [["Sn", "2a", 0, 0, 0], ["Sn", "4i", 0, 0, 0.3234], ["Te", "2d", 0.5, 0, 0.5], ["Se", "4j", 0.5, 0, 0.1628]], "relaxed_in": "r²SCAN+rVV10", "starting_structure": "a calculated one from the Alexandria database"}, "values": {"plasma_frequency_eV": null, "rms_fermi_velocity_1e5_m_per_s": null, "resistivity_times_mean_free_path_1e-16_ohm_m2": null}, "ground_state": {"method": "r²SCAN+rVV10", "program": "dft", "energy_above_hull_meV_per_atom": 46, "magnetic_order": "none"}, "notes_on_the_results": {"notes": ["The sums over the Fermi surface are at 300 K, without spin–orbit coupling. The plasma frequency is Drude's, unscreened. All electrons are taken to have one mean free path λ, which isn't calculated. Correlations that make electrons heavier are left out. The figures below failed a check, so they are only a guide, and aren't given as values.", "The plasma frequency is 0.53 eV along c, 0.52 along b and 0.48 along a, with a root mean square of 0.51. The root-mean-square velocity is 4.76 × 10⁵ m/s. On their own k-mesh, these sums have 0.013 states per eV and atom at the Fermi level.", "The resistivity times λ is 921 × 10⁻¹⁶ Ω m² along c, 944 along b and 1100 along a, with a harmonic mean of 982. A product of over 999 isn't given as a value, since it is only rough, and the k-mesh's noise can make it far too low.", "These figures aren't settled: between the two densest k-meshes that were used, the lowest, the middle and the highest plasma frequency differ by 0.06, 0.09 and 0.09 eV, and their root mean square by 16%.", "These figures fail our check of the slopes at some points, where the interpolated ones are about 16% too shallow.", "The remaining notes are on the crystal's structure and ground state.", "Another structure of this formula, one from OQMD in space group P-3m1, lies 13 meV per atom below the crystal.", "The ground state's bands, in r²SCAN+rVV10, touch or overlap only slightly, and that functional can close a real gap."]}, "run_times": {"this_property": ["r²SCAN+rVV10 single point with band energies (6 atoms, 135 k-points, bands at 93 k-points): 28 s on 4 vCPUs (Intel Xeon).", "r²SCAN+rVV10 single point with band energies, 14 runs (6 atoms, 135 k-points): from 7 s (bands at 192 k-points) to 60 s (bands at 2,032 k-points) on 16 vCPUs, summing to 4.3 min.", "BoltzTraP2, band interpolation and Boltzmann transport, 4 runs (6 atoms, 2 bands): from 3 s (93 irreducible k-points) to 11 s (1,331 irreducible k-points) on 4 vCPUs (AMD EPYC), summing to 24 s.", "BoltzTraP2, band interpolation and Boltzmann transport, 2 runs (6 atoms, 2 bands): 70 s (4,063 irreducible k-points) and 6.8 min (10,774 irreducible k-points) on 32 vCPUs.", "Together these used 5.4 vCPU-hours."]}}